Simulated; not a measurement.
{"material": "amorphous SiO₂/largely crystalline HfO₂ with an oxide layer of 75% In and 25% Ge", "family": "dipole layers between amorphous silica and largely crystalline hafnia", "design": {"dopant": "Ge", "codopant": "In", "share": 75}, "added_cations_1e14_per_cm2": {"Ge": 1.81, "In": 5.44}, "method": "Learned potentials made this structure. NEP89 quenched the two films, and PET-MAD relaxed them, and then, with every mass set to 25 u, melted the middle of the stack at 5000 K, held it at 3200 K for 4.5 ps, cooled it to 1400 K in 9 ps and then to 100 K, and relaxed it. r²SCAN at 500 eV (PAW, Γ point, dipole correction) then relaxed it for up to 12 steps, towards 0.12 eV/Å. Atoms tagged 0 stayed where the potentials put them, and those tagged 2 moved as one body. The undoped stacks' and crystalline oxides' values were calculated beforehand in the DFT code, with the same PAW files. A threshold shift is the vacuum step of a blank, which is the same stack with a layer of HfO₂, less this stack's.", "check_against_measurements": "This method missed its check: for six elements, differences between mean shifts were 0.32 V off, where 0.25 was allowed and predicting no change gives 0.44. That supports a large change's direction, and not its size. The other quantities are unchecked. No measured shift was compared for Ge. No measured shift was compared for In.", "limits": "There is no silicon channel, gate metal or fixed charge, and the layer was put at the interface by hand. The potentials have no explicit long-range electrostatics. PET-MAD's energies favour large dipoles more than r²SCAN's do, so it probably exaggerates differences between layers. The slab's free faces can set its gap. The melt's height is fixed by an assumed volume for each oxide, which the added thickness mostly repeats.", "note": "This is one small glass. Its step scatters from glass to glass by 0.6 to 1.2 V, depending on the layer, so only the mean of many is a prediction. A state's shares are as the DFT code divides it among the atoms, and another division would give other shares.", "zero_of_the_shifts": "The blank only adds HfO₂ to HfO₂, which should shift nothing, yet its vacuum step lies 0.26 ± 0.05 V from that of the stack with no layer, for an unknown cause. So the zero of these shifts is unsure by about that much, and those from the blank were mostly more negative than the measured ones. This layer's mean shift is negative from the blank and positive from the stack with no layer, so the calculation doesn't show which way it moves a threshold.", "threshold_shift_of_all_cells_V": {"mean": -0.143, "standard_error": 0.076, "cells": 127, "mean_from_the_stack_with_no_layer": 0.118}, "r2SCAN": {"vacuum_step_hafnia_less_silica_eV": -1.604, "slab_gap_eV": 3.225, "highest_filled_state_shares": {"Si": 0.0, "O": 0.94, "Hf": 0.06, "In": 0.0, "Ge": 0.0}, "lowest_empty_state_shares": {"Si": 0.02, "O": 0.57, "Hf": 0.09, "In": 0.28, "Ge": 0.04}, "threshold_shift_V": 0.337, "largest_force_left_eV_per_angstrom": 0.071, "dopants": {"Ge": {"effective_coordination_number": 3.93, "oxygen_bond_angstrom": 1.756, "share_of_its_oxygens_on_Si": 0.25, "share_of_its_oxygens_on_Hf": 0.75}, "In": {"effective_coordination_number": 4.76, "oxygen_bond_angstrom": 2.137, "share_of_its_oxygens_on_Si": 0.38, "share_of_its_oxygens_on_Hf": 0.79}}, "Si_O_Si_bridges": 40, "oxygens_on_one_Si": 16, "O_O_bonds": 0}, "structure_from_the_learned_potentials": {"cell_angstrom": [10.5, 10.5, 29.0], "elements": "Si O Si O O O O O O Si O O Si O O O Si O O O Si O O O Si O O O O O Si O Si Si Si Si Si Si O O O O O Si Si O O O Si O O Si O Si Si O O Si O Si O O O O Si O O O O O Si O O O O Hf O O O O Hf O O Hf O Hf Hf O O O O O Hf O Hf O Hf O Hf Hf Hf O Hf O Hf O Hf O Hf O O Hf O O Hf O Hf O O O O O O Hf Hf Hf Hf O O O O Hf O O O O O O O O O Hf O O O In O Ge O In O O O O O O In In In O O O Ge O In", "tags": "110101100111101110000000111110101111000111001001001010011001101110010001122221121222121211112112111212122211222112112211121112211222222211112212111111111111111111111", "positions_angstrom": [[1.976, 3.511, 14.299], [9.846, 3.076, 11.774], [9.562, 9.841, 6.531], [0.05, 8.484, 12.014], [8.583, 8.67, 5.923], [1.649, 3.769, 12.721], [9.969, 10.333, 10.267], [3.155, 3.699, 8.086], [9.185, 4.072, 5.826], [3.854, 6.799, 10.993], [3.121, 0.052, 10.094], [7.481, 9.463, 10.253], [7.91, 8.015, 9.649], [2.905, 9.26, 7.819], [4.032, 8.106, 10.012], [6.016, 3.16, 10.299], [2.908, 9.106, 9.409], [1.441, 1.63, 7.522], [7.373, 2.01, 6.006], [2.531, 6.176, 7.536], [7.741, 3.559, 6.457], [5.068, 5.57, 7.816], [2.299, 7.861, 5.595], [6.284, 1.317, 8.277], [2.996, 0.73, 11.539], [1.312, 3.146, 9.886], [9.507, 7.837, 9.652], [7.052, 5.211, 12.682], [7.486, 7.956, 12.645], [8.574, 0.166, 7.548], [8.055, 9.288, 13.409], [7.752, 3.458, 8.113], [6.848, 6.646, 11.935], [7.021, 2.443, 9.223], [5.365, 2.864, 11.789], [8.46, 0.165, 10.767], [7.122, 0.737, 7.021], [2.515, 6.272, 5.918], [0.587, 4.054, 7.541], [4.576, 4.104, 12.447], [6.864, 9.782, 14.442], [3.623, 5.556, 9.958], [2.121, 0.061, 5.618], [1.067, 1.28, 5.953], [8.086, 6.074, 15.512], [4.037, 5.784, 5.441], [10.129, 0.573, 5.618], [1.468, 8.546, 9.808], [3.575, 5.255, 8.37], [0.416, 9.106, 7.043], [1.561, 1.427, 11.743], [7.108, 8.424, 6.622], [9.011, 5.093, 14.592], [5.492, 5.781, 6.255], [1.964, 9.177, 6.492], [7.299, 6.713, 10.398], [9.073, 7.033, 16.439], [1.657, 3.068, 8.258], [7.347, 8.009, 8.181], [0.917, 2.916, 11.487], [6.708, 6.624, 14.865], [6.373, 9.893, 6.462], [5.207, 6.714, 11.967], [2.685, 6.867, 12.048], [0.032, 8.801, 10.46], [0.985, 2.749, 5.244], [1.237, 5.369, 5.37], [8.037, 1.609, 10.185], [6.233, 7.219, 5.989], [6.572, 4.59, 5.929], [0.334, 4.105, 5.941], [3.039, 4.636, 14.912], [6.689, 7.976, 17.112], [2.389, 8.218, 21.936], [0.626, 3.285, 23.751], [4.138, 7.104, 22.223], [5.883, 5.698, 21.737], [1.024, 6.782, 19.99], [7.712, 4.976, 16.697], [7.642, 0.478, 23.688], [5.92, 0.984, 19.167], [4.134, 3.289, 23.749], [0.632, 0.476, 23.694], [4.131, 1.853, 22.224], [0.668, 3.503, 15.276], [0.638, 7.102, 22.229], [9.034, 9.371, 20.146], [7.629, 3.287, 23.747], [8.119, 7.626, 19.804], [6.143, 5.923, 18.807], [7.993, 4.689, 19.857], [4.314, 1.709, 20.144], [9.38, 4.437, 23.324], [9.811, 4.586, 18.129], [8.164, 6.096, 18.416], [2.376, 0.441, 21.739], [9.298, 3.159, 19.483], [3.637, 7.302, 19.811], [5.067, 5.205, 14.0], [2.38, 4.436, 23.324], [2.55, 5.412, 19.508], [5.881, 2.969, 21.929], [5.226, 7.805, 18.518], [4.13, 5.728, 23.69], [0.628, 1.851, 22.222], [4.144, 8.536, 23.751], [5.622, 8.425, 15.506], [3.455, 5.753, 17.644], [5.883, 4.438, 23.318], [7.637, 8.537, 23.749], [5.888, 8.221, 21.928], [1.963, 8.552, 19.107], [1.682, 9.686, 14.952], [9.381, 5.697, 21.743], [5.953, 4.144, 19.894], [7.982, 0.086, 19.024], [9.391, 9.689, 23.32], [9.391, 8.219, 21.936], [4.296, 1.658, 11.687], [0.464, 2.193, 20.1], [2.635, 10.319, 18.628], [0.642, 8.534, 23.756], [4.305, 7.041, 14.654], [9.426, 3.686, 16.168], [10.47, 8.515, 15.856], [7.633, 1.853, 22.218], [5.89, 9.686, 23.319], [5.486, 9.593, 19.228], [4.133, 8.315, 16.934], [5.885, 0.444, 21.737], [7.629, 5.73, 23.696], [7.637, 7.104, 22.223], [4.134, 0.478, 23.692], [2.379, 2.965, 21.939], [9.386, 0.444, 21.733], [2.374, 5.693, 21.741], [1.312, 7.907, 17.368], [7.412, 2.255, 20.086], [5.554, 2.993, 18.274], [2.702, 2.032, 14.532], [0.632, 5.726, 23.701], [2.389, 9.687, 23.324], [5.414, 3.657, 15.304], [9.38, 2.971, 21.931], [0.325, 9.456, 19.738], [2.701, 6.82, 16.035], [9.109, 2.19, 17.664], [8.38, 0.589, 17.357], [9.306, 8.887, 14.319], [4.079, 3.833, 16.972], [3.052, 10.131, 12.788], [9.611, 10.039, 16.873], [4.095, 4.544, 20.272], [6.542, 2.387, 12.856], [8.336, 0.042, 12.397], [8.289, 2.471, 14.999], [1.686, 8.224, 13.13], [8.38, 3.551, 13.084], [6.291, 1.55, 14.896], [2.435, 3.495, 18.332], [1.101, 7.128, 14.791], [4.57, 0.084, 15.152], [2.954, 0.294, 14.512], [6.691, 0.835, 16.958], [2.358, 1.664, 19.331]]}, "structure_after_r2SCAN": {"cell_angstrom": [10.5, 10.5, 29.0], "elements": "Si O Si O O O O O O Si O O Si O O O Si O O O Si O O O Si O O O O O Si O Si Si Si Si Si Si O O O O O Si Si O O O Si O O Si O Si Si O O Si O Si O O O O Si O O O O O Si O O O O Hf O O O O Hf O O Hf O Hf Hf O O O O O Hf O Hf O Hf O Hf Hf Hf O Hf O Hf O Hf O Hf O O Hf O O Hf O Hf O O O O O O Hf Hf Hf Hf O O O O Hf O O O O O O O O O Hf O O O In O Ge O In O O O O O O In In In O O O Ge O In", "tags": "110101100111101110000000111110101111000111001001001010011001101110010001122221121222121211112112111212122211222112112211121112211222222211112212111111111111111111111", "positions_angstrom": [[2.139, 3.52, 14.21], [9.954, 3.039, 11.759], [9.562, 9.841, 6.531], [-0.021, 8.429, 11.889], [8.583, 8.67, 5.923], [1.798, 3.759, 12.636], [10.101, 10.432, 10.212], [3.155, 3.699, 8.086], [9.185, 4.072, 5.826], [3.95, 6.833, 10.924], [3.348, 0.114, 10.031], [7.648, 9.498, 10.218], [8.073, 8.072, 9.572], [2.905, 9.26, 7.819], [4.156, 8.115, 9.917], [6.027, 3.18, 10.239], [3.047, 9.164, 9.394], [1.441, 1.63, 7.522], [7.373, 2.01, 6.006], [2.531, 6.176, 7.536], [7.741, 3.559, 6.457], [5.068, 5.57, 7.816], [2.299, 7.861, 5.595], [6.284, 1.317, 8.277], [3.126, 0.745, 11.488], [1.349, 3.148, 9.866], [9.672, 7.99, 9.399], [7.168, 5.3, 12.639], [7.465, 8.071, 12.652], [8.574, 0.166, 7.548], [8.168, 9.383, 13.34], [7.752, 3.458, 8.113], [6.98, 6.732, 11.879], [7.034, 2.447, 9.199], [5.441, 2.913, 11.747], [8.587, 0.238, 10.714], [7.122, 0.737, 7.021], [2.515, 6.272, 5.918], [0.587, 4.054, 7.541], [4.683, 4.183, 12.363], [7.003, 9.964, 14.348], [3.632, 5.568, 9.947], [2.121, 0.061, 5.618], [1.067, 1.28, 5.953], [8.224, 6.104, 15.45], [4.037, 5.784, 5.441], [10.129, 0.573, 5.618], [1.634, 8.673, 9.948], [3.575, 5.255, 8.37], [0.416, 9.106, 7.043], [1.673, 1.408, 11.677], [7.108, 8.424, 6.622], [9.151, 5.152, 14.499], [5.492, 5.781, 6.255], [1.964, 9.177, 6.492], [7.612, 6.77, 10.413], [9.203, 7.077, 16.38], [1.657, 3.068, 8.258], [7.347, 8.009, 8.181], [1.018, 2.896, 11.456], [6.825, 6.644, 14.861], [6.373, 9.893, 6.462], [5.348, 6.748, 11.805], [2.812, 6.944, 12.006], [0.118, 8.882, 10.37], [0.985, 2.749, 5.244], [1.237, 5.369, 5.37], [8.094, 1.657, 10.14], [6.233, 7.219, 5.989], [6.572, 4.59, 5.929], [0.334, 4.105, 5.941], [3.186, 4.655, 14.815], [6.82, 8.327, 16.883], [2.609, 8.324, 21.708], [0.846, 3.39, 23.524], [4.358, 7.21, 21.995], [6.104, 5.803, 21.51], [1.23, 6.885, 19.782], [7.921, 4.989, 16.637], [7.862, 0.583, 23.46], [6.098, 1.045, 19.009], [4.354, 3.394, 23.522], [0.853, 0.581, 23.466], [4.352, 1.959, 21.997], [0.825, 3.51, 15.162], [0.858, 7.207, 22.002], [9.322, 9.463, 19.927], [7.85, 3.393, 23.52], [8.385, 7.71, 19.607], [6.44, 6.052, 18.625], [8.224, 4.711, 19.728], [4.48, 1.782, 19.929], [9.6, 4.543, 23.097], [10.067, 4.598, 17.993], [8.5, 6.111, 18.335], [2.596, 0.547, 21.512], [9.5, 3.172, 19.314], [3.86, 7.391, 19.603], [5.234, 5.273, 13.9], [2.6, 4.542, 23.097], [2.759, 5.492, 19.307], [6.102, 3.074, 21.702], [5.478, 7.899, 18.309], [4.351, 5.834, 23.463], [0.848, 1.956, 21.995], [4.364, 8.642, 23.524], [5.699, 8.554, 15.319], [3.68, 5.81, 17.456], [6.103, 4.544, 23.091], [7.858, 8.643, 23.521], [6.109, 8.327, 21.7], [2.239, 8.652, 18.863], [1.722, 9.759, 14.844], [9.601, 5.803, 21.516], [6.167, 4.264, 19.68], [8.136, 0.109, 18.871], [9.611, 9.795, 23.093], [9.612, 8.324, 21.708], [4.386, 1.692, 11.746], [0.677, 2.231, 19.893], [2.827, 10.42, 18.282], [0.863, 8.64, 23.529], [4.429, 7.093, 14.474], [9.589, 3.705, 16.042], [10.608, 8.554, 15.747], [7.853, 1.959, 21.991], [6.111, 9.792, 23.092], [5.614, 9.672, 19.08], [4.254, 8.331, 16.786], [6.106, 0.55, 21.51], [7.849, 5.835, 23.469], [7.858, 7.21, 21.996], [4.355, 0.583, 23.465], [2.599, 3.071, 21.712], [9.607, 0.55, 21.505], [2.594, 5.798, 21.514], [1.471, 7.936, 17.204], [7.626, 2.296, 19.886], [5.754, 3.092, 18.102], [2.864, 2.045, 14.461], [0.852, 5.832, 23.474], [2.61, 9.792, 23.097], [5.591, 3.692, 15.158], [9.6, 3.077, 21.703], [0.615, 9.572, 19.538], [2.844, 6.836, 15.853], [9.271, 2.204, 17.505], [8.503, 0.618, 17.204], [9.405, 8.913, 14.232], [4.252, 3.872, 16.821], [3.134, 10.114, 12.703], [9.757, 10.064, 16.78], [4.314, 4.641, 20.066], [6.658, 2.463, 12.765], [8.494, 0.124, 12.335], [8.443, 2.508, 14.879], [1.669, 8.261, 12.972], [8.487, 3.621, 13.006], [6.438, 1.618, 14.782], [2.606, 3.584, 18.165], [1.195, 7.153, 14.653], [4.664, 0.066, 15.026], [3.045, 0.299, 14.417], [6.821, 0.938, 16.833], [2.546, 1.721, 19.084]]}, "run_times": ["melt and quench of 2 cells with the learned potential PET-MAD, 64 runs (165 atoms): 2,403 to 6,592 s each on 4 vCPUs (AMD EPYC, Intel Xeon).", "r²SCAN relaxation, 128 runs (165 atoms): 144 to 1,420 s each on 16 vCPUs (AMD EPYC, Intel Xeon).", "HSE06 single point, 4 runs (165 atoms): 436 to 690 s each on 16 vCPUs (AMD EPYC, Intel Xeon)."]}